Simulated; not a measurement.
{"formula": "C9H12BrNO3S", "space_group": "P-1", "property": "Bader charges", "method": {"name": "r²SCAN+rVV10, with Bader's analysis of the density", "program": "our DFT code", "known_error": "In our tests on over 100 crystals, our DFT code's and VASP's mean charges of an element differed by 0.01 e in the median, and by about 0.3 e at most, in perchlorates, where our DFT code's match a calculation with all the electrons."}, "notes": ["Sites are numbered by element in the order of the structure's list, and are given only where an element's atoms differ by 0.05 e or more.", "A Bader charge is not an oxidation state: in a salt it's usually smaller, and in an alloy it also counts how the atoms share the space.", "Our own script averages the atoms' charges, and gives any maximum of the density on a bond between two like atoms of a non-metal or metalloid to those atoms.", "The remaining notes are on the crystal's structure and ground state.", "In a crystal of molecules, the gap in r²SCAN+rVV10 was typically 35 to 45% narrower than by G₀W₀ in our tests."], "structure": {"cell": {"a": 5.687, "b": 9.523, "c": 10.565, "alpha": 114.96, "beta": 89.65, "gamma": 99.74}, "sites": [["C", "2i", 0.0483, 0.2613, 0.2052], ["C", "2i", 0.0218, 0.6011, 0.7605], ["C", "2i", 0.1728, 0.8503, 0.7935], ["C", "2i", 0.2078, 0.0281, 0.8637], ["C", "2i", 0.2414, 0.8027, 0.638], ["C", "2i", 0.267, 0.7123, 0.1165], ["C", "2i", 0.2867, 0.6289, 0.7407], ["C", "2i", 0.3196, 0.6445, 0.6], ["C", "2i", 0.4285, 0.945, 0.6566], ["H", "2i", 0.087, 0.5125, 0.2621], ["H", "2i", 0.0394, 0.0709, 0.8874], ["H", "2i", 0.227, 0.2351, 0.1926], ["H", "2i", 0.1524, 0.7754, 0.1956], ["H", "2i", 0.214, 0.5473, 0.5113], ["H", "2i", 0.197, 0.5861, 0.0709], ["H", "2i", 0.321, 0.0738, 0.9612], ["H", "2i", 0.2853, 0.7523, 0.0336], ["H", "2i", 0.4583, 0.9578, 0.5604], ["H", "2i", 0.3946, 0.5546, 0.7594], ["H", "2i", 0.4022, 0.0649, 0.3012], ["H", "2i", 0.5076, 0.6522, 0.5774], ["O", "2i", 0.2999, 0.351, 0.9023], ["O", "2i", 0.3599, 0.7931, 0.8392], ["O", "2i", 0.4849, 0.276, 0.6737], ["N", "2i", 0.3238, 0.0747, 0.7579], ["S", "2i", 0.4482, 0.258, 0.8017], ["Br", "2i", 0.0289, 0.2099, 0.4846]], "relaxed_in": "r²SCAN+rVV10", "starting_structure": "a measured one from the Crystallography Open Database"}, "values": {"mean_charges_e": {"C": 0.13, "H": 0.08, "O": -1.28, "N": -1.37, "S": 3.17, "Br": -0.14}, "charges_of_unlike_sites_e": {"C1": -0.09, "C2": -0.07, "C3": 0.47, "C4": 0.32, "C5": 0.0, "C6": -0.22, "C7": 0.43, "C8": 0.0, "C9": 0.35, "H1": 0.11, "H2": 0.05, "H3": 0.1, "H4": 0.09, "H5": 0.05, "H6": 0.12, "H7": 0.07, "H8": 0.11, "H9": 0.08, "H10": 0.09, "H11": 0.04, "H12": 0.06, "O1": -1.39, "O2": -1.06, "O3": -1.39}, "mean_basin_volumes_Å3": {"C": 8.7, "H": 6.2, "O": 16.8, "N": 11.5, "S": 5.6, "Br": 34.0}}, "ground_state": {"method": "r²SCAN+rVV10", "program": "our DFT code", "energy_above_hull_meV_per_atom": 305, "magnetic_order": "none"}, "notes_on_the_results": {"notes": ["The remaining notes are on the crystal's structure and ground state.", "Its volume ends 8% smaller than in the measured structure from which it began. The calculation leaves out thermal and zero-point expansion."]}, "run_times": {"this_property": ["Our DFT code, r²SCAN+rVV10 single point with Bader charges (54 atoms, 84 k-points): 28 s on 16 vCPUs (AMD EPYC)."]}}